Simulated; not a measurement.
{"molecule": "Co(CO)(NO)(CNMe)", "what": "The cross section and rate for the ionisation of carbonyl(methyl isocyanide)(nitrosyl)cobalt by electrons, with its polarisability, in the gas", "formula": "C3H3CoN2O2", "ligands": {"CO": "carbonyl", "NO": "nitrosyl", "CNMe": "methyl isocyanide"}, "about": "Each species is calculated as one molecule in vacuum, in its lowest form found. Molecules are chosen to fill series, and some have never been made.", "series": ["The ions of Co(CO)(NO)L (L neutral), in the gas"], "method": {"structure": "The lowest form found of the neutral, a singlet, from starts that the learned potential OrbMol-v2 proposed. It was relaxed in ωB97X-D3(BJ), in PySCF.", "cross_section": "The binary-encounter-Bethe (BEB) model of Kim and Rudd (Phys. Rev. A 50, 3954), a formula with no fitted constant, on the binding and kinetic energies of Hartree–Fock orbitals from PySCF 2.15.1. Those are in def2-TZVP. The level with the largest share (43%) of the orbital that ωB97X-D3(BJ)'s ion lacks is moved to ωB97M-V's vertical ionisation energy, as is any that lies above that, and the others keep Hartree–Fock's energies, which are often too deep. The rates depend strongly on those levels, so they're rougher than the peak. It's the total over all the ions that a collision gives, but leaves out excitation followed by autoionisation. Orbitals of like energies are listed together. Atoms beyond Ne have that basis uncontracted, and SBKJC core potentials, after Huo and Kim (Chem. Phys. Lett. 319, 576). Ionisation from those cores is left out.", "on_G₀W₀'s_levels": "The same sum, on ωB97X-D3(BJ)'s orbitals in that basis, with their binding energies from PySCF's G₀W₀ (density-fitted, by analytic continuation), and with no level moved. Each estimates a band of the photoelectron spectrum, without spin–orbit coupling, though beyond about 20 eV a real band often breaks up into satellites. Levels that DFT puts deeper than 40 eV only keep DFT's energies, and are marked so. A level's make-up is Löwdin's, in the free atoms' orbitals. Each spin has levels of its own, which only roughly stand for the ion's multiplets.", "dipole_and_polarisability": "ωB97M-V without its VV10 term, in PySCF, with all electrons in x2c-TZVPPall and diffuse functions. The polarisability is the electronic part alone, from the dipole in small static fields."}, "checks_against_measurements": ["On 1 measured peak cross section of a transition metal's compound, BEB on Hartree–Fock's levels is off by 0.30 Å² (2.0%), but that is too few to judge. BEB on G₀W₀'s levels is off by 9.7%.", "The rates, and the cross sections away from the peak, aren't checked.", "On 23 measured first photoelectron bands of transition metals' compounds (mostly closed shells), G₀W₀ is off by a mean of 0.25 eV (2.6%) and at most 0.7 eV, which passes the limit of 5% that was set beforehand. Their deeper levels aren't checked.", "On 16 measured polarisabilities (of hydrides, halides, three metallocenes and OsO4), ωB97M-V is off by a mean of 0.31 Å³ (3.6%), which passes the limit of 6% that was set beforehand, as do its trends. It had no case like this one, so this counts as unchecked."], "doubts": ["Some of these results are doubtful; see the notes after them."], "vertical_ionisation_energy_eV": {"ωB97M-V": 6.81, "PBE0-D3(BJ)": 6.91, "r²SCAN-D4": 7.11, "B2GP-PLYP-D3(BJ)": 7.55, "CCSD(T)": 6.94}, "Hartree–Fock_orbitals_[binding_eV,kinetic_eV,electrons]": [[6.6, 58.9, 1, "moved to the ionisation energy"], [9.1, 75.2, 1, "moved to the ionisation energy"], [9.3, 68.1, 1], [12.5, 76.4, 1], [12.7, 57.3, 1], [13.4, 167.8, 2], [13.6, 83.4, 1], [14.0, 83.2, 1], [14.5, 53.0, 2], [14.7, 41.8, 1], [14.9, 67.1, 1], [15.4, 72.3, 2], [16.1, 122.2, 1], [16.3, 59.4, 1], [16.4, 50.9, 1], [17.0, 186.3, 1], [17.4, 172.1, 1], [17.5, 55.9, 2], [18.4, 58.1, 3], [18.5, 85.8, 2], [18.7, 31.0, 3], [19.0, 132.4, 1], [19.8, 135.2, 1], [20.9, 102.6, 1], [21.2, 61.6, 1], [21.4, 52.7, 1], [21.5, 47.2, 1], [22.5, 92.3, 1], [26.2, 72.6, 1], [29.2, 44.0, 2], [36.2, 58.8, 2], [38.3, 72.4, 1], [39.7, 77.6, 2], [40.8, 76.5, 1], [76.3, 113.3, 2], [77.7, 114.0, 1], [85.5, 115.9, 2], [86.9, 116.6, 1], [120.7, 60.0, 1], [128.4, 60.9, 1], [308.3, 436.0, 6], [425.0, 601.8, 4], [560.1, 794.4, 4]], "BEB_cross_section_Å²": {"8 eV": 0.229, "10 eV": 0.643, "12 eV": 1.07, "15 eV": 1.81, "20 eV": 3.82, "30 eV": 7.89, "50 eV": 12.0, "70 eV": 13.5, "100 eV": 13.9, "200 eV": 12.2, "500 eV": 7.81, "1000 eV": 4.92}, "its_peak": {"eV": 96, "Å²": 13.9}, "BEB_rate_coefficient_for_Maxwellian_electrons_m³_per_s": {"kT = 2 eV": {"value": 7.1e-16, "with_the_methods'_highest_and_lowest_ionisation_energies": [4.6e-16, 7.1e-16]}, "kT = 3 eV": {"value": 3.5e-15, "with_the_methods'_highest_and_lowest_ionisation_energies": [2.7e-15, 3.5e-15]}, "kT = 5 eV": {"value": 1.7e-14, "with_the_methods'_highest_and_lowest_ionisation_energies": [1.5e-14, 1.7e-14]}, "kT = 10 eV": {"value": 8.3e-14, "with_the_methods'_highest_and_lowest_ionisation_energies": [7.8e-14, 8.3e-14]}}, "on_G₀W₀'s_levels": {"G₀W₀_levels_[binding_eV,kinetic_eV,electrons,make-up]": [[7.2, 94.4, 1, "36% N 2p, 30% O 2p"], [7.4, 90.1, 1, "35% N 2p, 32% O 2p"], [7.5, 147.6, 1, "65% Co 3d"], [7.8, 165.5, 2, "77% Co 3d"], [8.2, 160.0, 2, "63% Co 3d"], [8.5, 191.9, 1, "88% Co 3d"], [8.8, 192.3, 1, "89% Co 3d"], [9.4, 189.8, 1, "83% Co 3d"], [13.4, 41.7, 4, "42% C 2p, 39% N 2p"], [13.6, 61.5, 1, "48% O 2p, 42% N 2p"], [13.7, 52.3, 1, "48% O 2p, 39% N 2p"], [14.0, 55.6, 1, "39% C 2p, 39% C 2s"], [14.2, 80.2, 1, "30% C 2p, 27% Co 3d"], [14.8, 77.5, 1, "31% O 2p"], [15.0, 57.8, 1, "28% C 2p, 23% C 2s"], [15.4, 56.0, 6, "62% O 2p"], [15.7, 61.6, 1, "34% O 2p"], [16.2, 66.2, 1, "41% O 2p, 20% N 2p"], [17.1, 30.1, 4, "50% C 2p, 22% H 1s"], [18.6, 69.3, 2, "50% O 2p, 21% C 2s"], [19.2, 44.5, 2, "32% C 2p, 22% N 2p"], [19.6, 73.7, 1, "37% N 2s, 21% O 2s"], [21.4, 75.0, 1, "40% N 2s, 22% O 2s"], [25.6, 45.8, 2, "40% C 2s, 37% N 2p"], [30.5, 59.2, 2, "50% N 2s, 25% C 2s"], [33.5, 75.0, 1, "48% O 2s, 26% N 2s"], [34.5, 78.2, 3, "55% O 2s"], [66.7, 113.7, 3, "99% Co 3p", "DFT's"], [69.2, 114.8, 3, "99% Co 3p", "DFT's"], [104.8, 59.9, 1, "97% Co 3s", "DFT's"], [107.1, 60.3, 1, "97% Co 3s", "DFT's"], [282.1, 435.4, 6, "99% C 1s", "DFT's"], [394.1, 601.3, 4, "100% N 1s", "DFT's"], [524.4, 793.7, 4, "100% O 1s", "DFT's"]], "BEB_cross_section_Å²": {"8 eV": 0.125, "10 eV": 0.779, "12 eV": 1.48, "15 eV": 2.64, "20 eV": 5.69, "30 eV": 10.8, "50 eV": 15.6, "70 eV": 17.2, "100 eV": 17.6, "200 eV": 15.2, "500 eV": 9.74, "1000 eV": 6.14}, "its_peak": {"eV": 92, "Å²": 17.6}, "BEB_rate_coefficient_for_Maxwellian_electrons_m³_per_s": {"kT = 2 eV": 8.4e-16, "kT = 3 eV": 4.7e-15, "kT = 5 eV": 2.4e-14, "kT = 10 eV": 1.1e-13}, "agreement": "Its first level, at 7.16 eV, is 5% above ωB97M-V's vertical ionisation energy. Its peak is 26% above that on Hartree–Fock's levels, and its rate at kT = 3 eV is 33% above theirs."}, "in_ωB97M-V": {"dipole_moment_D": 7.34, "mean_polarisability_Å³": 15.0}, "atoms_in_ωB97X-D3(BJ)_Å": "Co 0.000 0.000 0.000; C -1.374 -0.242 -1.165; O -2.255 -0.296 -1.885; N -0.084 1.177 1.242; O -0.192 2.030 2.049; C 1.644 -0.473 -0.859; N 2.663 -0.684 -1.369; C 3.923 -0.912 -1.990; H 4.402 0.047 -2.190; H 4.553 -1.501 -1.323; H 3.776 -1.451 -2.926", "notes_on_the_results": {"doubts": ["In ωB97M-V, Co(CO)(NO)(CNMe) is a mixture of spins (⟨S²⟩ is 1.24, against 0.00 for a pure singlet), and no energy is corrected for that.", "In ωB97M-V, Co(CO)(NO)(CNMe)⁺ at the neutral's structure is a mixture of spins (⟨S²⟩ is 1.41, against 0.75 for a pure doublet), and no energy is corrected for that.", "In B2GP-PLYP-D3(BJ), Co(CO)(NO)(CNMe)⁺ at the neutral's structure slid away from the electronic state that it started in."]}, "run_times": ["ωB97X-D3(BJ) relaxations of a neutral species, with its vibrations, and its single points in four functionals and with spin–orbit coupling, and its ions at that structure, its Hartree–Fock orbitals and its dipole in small fields, in PySCF (11 atoms): 1,904 s on 8 vCPUs (AMD EPYC).", "ωB97X-D3(BJ) single points of a neutral and its cation, with the neutral's Hartree–Fock orbitals and G0W0 levels, in PySCF (11 atoms): 676 s on 8 vCPUs (AMD EPYC)."]}